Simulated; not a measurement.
{"material": "amorphous Ta₅₂Zn₁₉Ti₁₇Ge₁₂ oxide", "nominal_atomic_percent": {"Ge": 3.91, "O": 67.43, "Ta": 16.94, "Ti": 5.54, "Zn": 6.19}, "how_its_cells_were_made": "The learned potential PET-MAD-S 1.6 cooled 6 melts of about 100 atoms (starting temperature 3600 to 4300 K) at 80 to 95 K/ps, with its pressure corrected to DFT's, to 45% of their starting temperature, and then to 300 K in a few ps. VASP, in r²SCAN+rVV10 without spin, then relaxed each glass's atoms and volume at 0 K. Springs kept the hot anions from pairing. So fast a quench leaves more disorder than a real glass has, and the composition may really crystallise or unmix.", "cell": "Number 4 of 6. One cell's values scatter about the glass's.", "atoms_in_the_cell": {"Ge": 4, "O": 70, "Ta": 18, "Ti": 5, "Zn": 7}, "structure": {"method": "A learned potential's quench, last relaxed in r²SCAN+rVV10 by our DFT code.", "cubic_cell_side_angstrom": 11.073, "positions_angstrom": {"Ge": [[10.46, 1.97, 2.45], [1.9, 6.08, 10.51], [10.05, 4.88, 10.11], [7.38, 10.77, 8.95]], "O": [[6.28, 4.08, 8.92], [2.63, 5.46, 3.62], [5.0, 8.57, 6.27], [4.83, 6.09, 7.55], [2.31, 4.75, 6.32], [1.77, 10.36, 0.25], [0.9, 1.17, 1.99], [6.13, 10.55, 7.79], [10.06, 0.76, 6.75], [3.04, 10.6, 2.91], [3.56, 2.54, 2.28], [7.32, 7.46, 8.12], [8.16, 7.33, 4.61], [8.62, 4.39, 4.02], [7.85, 1.35, 8.81], [1.0, 8.51, 2.08], [8.83, 7.81, 10.64], [9.26, 7.37, 2.01], [5.94, 0.79, 1.76], [5.07, 2.23, 7.05], [2.0, 5.21, 1.08], [9.43, 5.91, 8.86], [10.64, 0.75, 9.41], [1.98, 1.17, 7.52], [6.5, 5.95, 10.42], [7.08, 5.22, 6.21], [10.72, 6.07, 3.93], [3.84, 10.85, 6.1], [0.72, 4.58, 10.13], [2.79, 3.35, 8.19], [1.03, 0.21, 4.66], [0.91, 6.88, 5.91], [9.83, 1.47, 4.01], [6.46, 8.09, 0.97], [5.36, 6.56, 4.4], [6.01, 9.28, 3.62], [4.71, 5.42, 1.23], [0.38, 9.6, 6.34], [5.51, 1.45, 4.19], [8.31, 10.52, 5.05], [8.05, 9.95, 2.24], [10.97, 8.53, 8.98], [5.85, 3.95, 3.72], [1.81, 6.66, 8.69], [0.31, 6.91, 10.98], [10.05, 9.03, 4.21], [9.89, 7.62, 6.88], [9.45, 3.29, 9.7], [7.22, 5.9, 2.38], [8.56, 2.89, 6.89], [9.76, 1.42, 0.93], [10.26, 9.94, 0.39], [2.82, 2.21, 5.11], [2.74, 8.71, 4.86], [6.11, 3.35, 0.95], [3.7, 7.89, 2.67], [8.7, 9.75, 8.54], [4.79, 8.4, 9.17], [4.38, 2.62, 10.15], [3.57, 5.22, 10.0], [1.68, 1.87, 10.58], [4.52, 9.67, 0.82], [0.43, 3.6, 5.09], [10.97, 3.62, 2.18], [2.5, 9.1, 7.49], [0.06, 3.1, 7.6], [3.79, 0.01, 9.03], [6.95, 10.46, 10.61], [9.13, 5.2, 0.53], [2.93, 7.4, 0.34]], "Ta": [[10.6, 8.19, 0.98], [3.01, 1.7, 9.22], [5.34, 2.46, 2.52], [7.69, 6.65, 0.73], [4.65, 8.26, 4.46], [5.21, 4.31, 10.65], [1.26, 5.32, 4.82], [4.47, 9.6, 7.88], [1.68, 2.85, 6.65], [6.95, 5.34, 4.23], [0.18, 0.45, 0.08], [6.38, 10.13, 1.27], [2.75, 9.41, 1.59], [0.93, 8.0, 7.56], [6.53, 5.75, 7.92], [10.28, 10.86, 5.25], [9.08, 7.89, 8.7], [9.69, 2.07, 8.3]], "Ti": [[2.14, 10.13, 5.71], [7.95, 9.22, 3.9], [9.95, 7.41, 5.01], [3.31, 6.15, 1.98], [4.46, 1.45, 5.63]], "Zn": [[2.34, 1.3, 3.32], [3.17, 5.31, 8.01], [6.79, 2.6, 7.65], [9.46, 3.15, 5.23], [4.8, 7.78, 10.93], [1.31, 3.44, 0.73], [9.71, 5.1, 2.49]]}}, "density": {"method": "The volume that VASP's r²SCAN+rVV10 gave after the learned potential's quench.", "known_error": "It was 4% from the measured density (root mean square) in 45 oxide glasses and dense films.", "g_per_cm3": 6.56}, "thermal_conductivity": {"method": "Calculated by the harmonic theory of Allen and Feldman, in r²SCAN+rVV10 without spin, by our plane-wave PAW DFT code. That relaxed the cell's atoms again at its volume, to 0.003 eV/Å, and found its force constants by perturbation theory, at 500 eV and Γ. They were interpolated to 4×4×4 wavevectors, with the long-ranged forces of the Born charges. A mode's diffusivity sums its couplings to the others by the heat flux, and we gave that sum's delta function a Gaussian's standard deviation of 1 meV, which is four spacings of the lower half of the modes. The modes have Bose–Einstein statistics, and the structure is frozen at every temperature. Anharmonicity, the long free paths of sound waves, any electrons' heat and a film's interfaces are left out.", "known_error": "It usually reads low, and it failed its check on films. For about 55 bulk oxide glasses at room temperature, it gave a median 0.8 of the measured value, and 0.65 to 1.1 for eight in ten. About a quarter of those were measured as diffusivities, which we multiplied by our own heat capacities. For 19 oxide and nitride films the median was 0.8 too, but that range was 0.5 to 1.6, and it predicted the changes between one laboratory's films no better than assuming none. In–Zn and In–Ga–Zn oxides read 0.45 to 0.75, and no oxide of Hf or Zr could be checked. Other temperatures are nearly unchecked, and the cold values can be much lower still, as Si₃N₄'s was at 100 K.", "cautions": ["Some of these results are doubtful; see the notes after them."], "at_300_k_w_per_m_k": 0.719, "along_x_y_and_z_at_300_k_w_per_m_k": [0.677, 0.72, 0.761], "by_temperature_w_per_m_k": {"100 K": 0.386, "150 K": 0.513, "200 K": 0.603, "250 K": 0.67, "300 K": 0.719, "400 K": 0.785, "500 K": 0.824, "600 K": 0.848}, "notes_on_the_results": {"cautions": ["In this cell, some interpolated modes away from Γ are imaginary, and are left out."]}}, "dielectric_response": {"method": "Perturbation theory in r²SCAN+rVV10 by our DFT code, on a shifted 2×2×2 mesh, with the ions' part from the harmonic modes at Γ. One soft mode can dominate that part in a cell.", "known_error": "These weren't themselves checked against measurements. In 356 oxide cells both constants were a median 2% above those of a method in VASP, whose static constant erred by about 25% against measured oxides. That one was 1.6 to 1.8 times too high for five of nine films with much La or Zr, and only 0.4 to 0.6 of the four highest measured constants, those of Nb₂O₅, SrTa₂O₆, LaLuO₃ and a bismuth borate.", "electronic_dielectric_constant": 4.21, "static_dielectric_constant": 16.2, "mean_born_charges_e": {"Ge": 3.96, "O": -2.36, "Ta": 6.18, "Ti": 4.3, "Zn": 2.39}}, "run_times": ["r²SCAN+rVV10 relaxation, perturbation theory with a field and Allen–Feldman sums in our DFT code (104 atoms): 630 s on 16 vCPUs (AMD EPYC)."]}